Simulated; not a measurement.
{"formula": "Mg6RhIn", "space_group": "R-3m", "property": "orbital make-up of the electronic states", "method": {"name": "r²SCAN, with Löwdin's projections of the states", "program": "our DFT code", "known_error": "In our tests on 61 crystals, our DFT code and VASP agreed within 0.05 eV on a centre and 1 point on a share nine times in ten, but another choice of orbitals often changes a share by 10 to 60% of itself, and typically moves a centre by 0.1 eV, or by 0.3 for an early metal's d and 0.7 for a metal's p."}, "notes": ["Our DFT code projects the states on free atoms' orbitals, made orthogonal by Löwdin's method, and our own script averages over energy, so counts and shares are approximate.", "A shell's centre is the mean energy of the middle 80% of its filled states, over all its element's atoms, and its marks are the means around their 10% and 90% points. Its count includes its share of the bonds, so a formally empty shell has one too.", "Energies are from the Fermi level, and states are counted down to −12 eV, or −17 for In 5s and In 5p. A shell may have gaps between its marks, so its centre is a mean and needn't be a level. Weight in a distant band can pull a mark far out, and the centre too.", "Densities of states are of both spins, and are converged to about 5%, except beside narrow peaks and in dips. Those at the Fermi level are averaged over about 0.1 eV, so beside a steep edge they take in its tail.", "These states are calculated without spin–orbit coupling, which would split In 5p."], "caution": "Some of these results are doubtful; see the notes after them.", "structure": {"cell": {"a": 4.76, "c": 23.669}, "sites": [["Mg", "6c", 0, 0, 0.1161], ["Mg", "6c", 0, 0, 0.2529], ["Mg", "6c", 0, 0, 0.3696], ["Rh", "3a", 0, 0, 0], ["In", "3b", 0, 0, 0.5]], "relaxed_in": "r²SCAN", "starting_structure": "a calculated one from the Alexandria database"}, "values": {"filled_shells": {"Rh 4d": {"electrons_per_atom": 9.0, "centre_eV": -1.99, "lower_mark_eV": -3.0, "upper_mark_eV": -1.1}, "In 5s": {"electrons_per_atom": 1.7, "centre_eV": -5.89, "lower_mark_eV": -8.0, "upper_mark_eV": -2.3}, "In 5p": {"electrons_per_atom": 3.9, "centre_eV": -2.64, "lower_mark_eV": -5.2, "upper_mark_eV": -0.6}}, "states_at_the_fermi_level_per_eV_per_atom": 0.35, "mean_states_per_eV_per_atom_in_ranges_from_the_fermi_level": {"−1.5 to 0 eV": 0.43, "−0.3 to 0 eV": 0.36, "0 to 0.3 eV": 0.3, "0 to 1.5 eV": 0.32}, "shares_at_the_fermi_level_percent": {"In 5p": 17, "Rh 4d": 13, "In 5s": 3, "the rest": 67}, "states_at_the_fermi_level_per_eV_per_atom_of_its_element": {"Rh 4d": 0.37, "In 5s": 0.077, "In 5p": 0.48}}, "ground_state": {"method": "r²SCAN", "program": "our DFT code", "energy_above_hull_meV_per_atom": 64, "magnetic_order": "none"}, "notes_on_the_results": {"notes": ["Within 1.5 eV of the Fermi level the density of states, per eV and atom and averaged over about 0.1 eV, is highest (0.91) at the lower end of that range. Within 1.5 eV of the Fermi level it is lowest (0.27) at +0.40 eV.", "The rest of the states lies in shells that aren't named, such as most elements' outer s, or in no orbital, as between the atoms. At the Fermi level it is so large that the named shells are a poor description. Most metals' empty p shells aren't projected on, so their neighbours' counts and shares take in part of that weight."]}, "run_times": {"this_property": ["Our DFT code, r²SCAN single point with density of states (8 atoms, 9×9×9 k-mesh, 16×16×16 k-mesh for the density of states): 22 s on 16 vCPUs (AMD EPYC)."]}}